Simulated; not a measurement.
{"formula": "MnGeAs2", "space_group": "I-42d", "property": "relaxed structure and ground state", "method": {"name": "r²SCAN+D3", "program": "dft", "in_general": "The crystal is relaxed with density functional theory in a plane-wave PAW code, using r²SCAN+D3, with spin. That is r²SCAN, a meta-GGA functional, with the D3(BJ) correction for dispersion forces. DFT starts from a learned potential's guess (PET-MAD or PET-OMat) where that lies near the starting structure, and from the starting structure too where the guess goes far. A few collinear magnetic orders are tried wherever a moment survives, and the relaxation keeps the starting symmetry unless such an order lowers it. All this is at 0 K, for perfectly ordered crystals, without zero-point energy, spin–orbit coupling or a Hubbard U. D3 adds an attraction between pairs of atoms, whose strength goes by their elements and their numbers of neighbours. It is used with Becke–Johnson damping and without its three-body term. D4 has one, but its pair terms differ too, since they depend on charges and have other fitted numbers. In the binding between layers, chains or molecules, that difference outweighed the triples in about half of 38 crystals that we compared. For some elements the pairs' strength can change abruptly with the number of neighbours, which put steps of up to 75 meV per atom in the energies of their measured crystals as we scaled the cells. Such steps turned up with Cr, Mn, Fe, Co, Ni, Ge, Mo, Tc, Ru, Pd, In, Sn, W, Re, Tl and Pb, though seldom with some of them."}, "notes": ["The dispersion term of r²SCAN+D3 can change abruptly with an atom's number of neighbours. As we scaled measured crystals' cells, this put steps of up to 75 meV per atom in the energies of some with Mn, and of up to 5 meV per atom in the energies of some with Ge. We didn't check this crystal or its elements' references for such a step. One could make its cell and energy wrong."], "structure": {"cell": {"a": 5.792, "c": 10.986}, "sites": [["Mn", "4a", 0, 0, 0], ["Ge", "4b", 0, 0, 0.5], ["As", "8d", 0.2613, 0.25, 0.125]], "relaxed_in": "r²SCAN+D3", "starting_structure": "a calculated one from the Alexandria database", "before_relaxation": {"space_group": "I-42d", "cell": {"a": 5.791, "c": 11.388}, "sites": [["Mn", "4a", 0, 0, 0], ["Ge", "4b", 0, 0, 0.5], ["As", "8d", 0.2445, 0.25, 0.125]]}}, "values": {"volume_Å3_per_atom": 23.03, "density_g_per_cm3": 5.0, "formation_energy_eV_per_atom": -0.204, "band_gap_eV": 1.06, "least_direct_gap_eV": 1.42, "magnetic_order": "antiferromagnetic", "net_spin_moment_μB_per_formula_unit": 0.0, "largest_atomic_spin_moment_μB": 4.05}, "notes_on_the_results": {"notes": ["Relaxed MnGeAs₂: space group I-42d, 8 atoms in the primitive cell, 23.03 Å³ per atom, 5.00 g/cm³", "Neighbours: Mn has 4 As at 2.50 Å [MnAs₄ tetrahedron, angles 107 to 114°]. Ge has 4 As at 2.43 Å [GeAs₄ tetrahedron]. As has 2 Ge at 2.43 Å and 2 Mn at 2.50 Å. The shortest Mn–Mn distance is 3.99 Å, Mn–Ge 3.99 Å and Ge–Ge 3.99 Å.", "Formation energy: −0.204 eV per atom, from antiferromagnetic δ-Mn (space group Im-3m, not its usual form), Ge (space group Fd-3m) and grey As (space group R-3m).", "Magnetism: antiferromagnetic, with no net moment. Spins are opposed in all of the Mn–Mn pairs at 3.99 Å. The spins form alternating (001) layers, 2.7 Å apart. The moments within atomic spheres, whose radii are about 0.4 of each atom's shortest bond and so grow with it, are Mn ±4.05 μB.", "This is the lowest state found from six collinear starts. On the structure relaxed from parallel spins, rougher runs with fewer k-points give the states these energies in meV per Mn, by the share of Mn–Mn pairs that are opposed: this order (all at 4.02 Å and none at 5.82 Å), −132; 3/4 at 4.02 Å and half at 5.82 Å, −109; half at 4.02 Å and none at 5.82 Å, −79; half at 4.02 Å and all at 5.82 Å, −78; parallel, 0. With each relaxed and with the full k-points, this state lies 139 meV per Mn below parallel spins. The list leaves out further states, from −62 up. In the list, the state at 0 is a metal.", "Band gap (r²SCAN+D3): 1.06 eV, indirect, from Γ to the zone-boundary point k = (0, 0, 1). The least direct gap is 1.42 eV, at a point near k = (0.09, 0.01, 0.34). Here k is in the reciprocal axes of the conventional cell."]}, "run_times": {"this_calculation": ["The learned potential PET-OMat, first guess at the structure, which DFT may not use (8 atoms): 14 s on 4 vCPUs (AMD EPYC).", "r²SCAN+D3 single point, 6 runs (8 atoms, spin-polarised): from 10 s (75 k-points) to 26 s (432 k-points) on 4 vCPUs (AMD EPYC), summing to 88 s.", "r²SCAN+D3 single point, 4 runs (16 atoms, spin-polarised, light settings): from 12 s (108 k-points) to 21 s (100 k-points) on 16 vCPUs, summing to 63 s.", "r²SCAN+D3 relaxation, 2 runs (8 atoms, spin-polarised, 5 steps): 9 s (75 k-points) and 23 s (200 k-points) on 16 vCPUs (Intel Xeon).", "r²SCAN+D3 single point with band energies (8 atoms, 200 k-points, bands at 49 k-points, spin-polarised): 19 s on 16 vCPUs (AMD EPYC).", "r²SCAN+D3 single point with band energies, 5 runs (8 atoms, 200 k-points, spin-polarised): from 17 s (bands at 7 k-points) to 18 s (bands at 17 k-points) on 4 vCPUs (AMD EPYC), summing to 86 s.", "s-dftd3, D3 dispersion energies at several volumes (8 atoms): 1 s on 4 vCPUs (AMD EPYC).", "Together these used 43 vCPU-minutes."]}}